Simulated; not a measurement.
{"formula": "CaPtZn2Ge", "space_group": "Imm2", "property": "plasma frequency and Fermi velocity", "method": {"name": "r²SCAN", "program": "The DFT code and BoltzTraP2 26.3.1", "known_error": "In our tests on 28 metals, its plasma frequencies missed the measured ones by 13% in the median and were mostly too high, most of all in the magnets Fe and FeSn, at 1.7 and 2.6 times the measured."}, "notes": ["BoltzTraP2 interpolated the bands from 363 irreducible k-points. The sums over the Fermi surface are at 300 K, without spin–orbit coupling. The plasma frequency is Drude's, unscreened. All electrons are taken to have one mean free path λ, which isn't calculated. Correlations that make electrons heavier are left out."], "values": {"plasma_frequency_eV": 5.61, "rms_fermi_velocity_1e5_m_per_s": 7.17, "resistivity_times_mean_free_path_1e-16_ohm_m2": 11.5, "lowest_plasma_frequency_eV": 5.39, "highest_plasma_frequency_eV": 5.98, "resistivity_times_mean_free_path_along_best_axis_1e-16_ohm_m2": 9.89, "resistivity_times_mean_free_path_along_worst_axis_1e-16_ohm_m2": 13.5}, "structure": {"cell": {"a": 4.157, "b": 4.146, "c": 10.671}, "sites": [["Ca", "2a", 0, 0, 0], ["Pt", "2b", 0, 0.5, 0.2444], ["Zn", "2a", 0, 0, 0.383], ["Zn", "2b", 0, 0.5, 0.7507], ["Ge", "2a", 0, 0, 0.6149]], "relaxed_in": "r²SCAN", "starting_structure": "a calculated one from the Alexandria database"}, "ground_state": {"method": "r²SCAN", "program": "dft", "energy_above_hull_meV_per_atom": 99, "magnetic_order": "none"}, "notes_on_the_results": {"notes": ["The plasma frequency is 5.98 eV along a, 5.45 along c and 5.39 along b, with a root mean square of 5.61. On their own k-mesh, these sums have 0.43 states per eV and atom at the Fermi level.", "The resistivity times λ is 9.89 × 10⁻¹⁶ Ω m² along a, 11.7 along b and 13.5 along c, with a harmonic mean of 11.5."]}, "run_times": {"this_property": ["r²SCAN single point with band energies, 3 runs (5 atoms, 480 k-points): from 23 s (bands at 152 k-points) to 55 s (bands at 320 k-points) on 4 vCPUs (Intel Xeon), summing to 1.8 min.", "BoltzTraP2, band interpolation and Boltzmann transport, 2 runs (5 atoms, 4 bands): 8 s (363 irreducible k-points) and 9 s (152 irreducible k-points) on 4 vCPUs (AMD EPYC).", "Together these used 8.2 vCPU-minutes."]}}